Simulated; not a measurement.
{"film": "amorphous In–Zn oxide (In:Zn = 2:1)", "defect": "one added H", "method": "Plane-wave PAW DFT in VASP 6.6.1, with the potentials In_d, Ga_d_GW, Zn, O and H, at 450 eV, in a periodic amorphous cell of about 72 metal atoms, made self-consistent at the one k-point (¼, ¼, ¼). Each run begins with a rough one in PBEsol, which in a charged cell gives a BRMIX warning, as it starts from neutral atoms. Every run is a single point at a structure that r²SCAN relaxed in our DFT code, in a cell that a learned potential had quenched. A defect's structure is a minimum from a search about one site. It needn't be the lowest there, nor its charge the stable one. The cell has one defect for about 100 O, and a uniform background cancels any charge. Its O are matched to the perfect film's by the least movement, which also names any vacant site, and a distance from the defect is from the nearest of that site and its H. r²SCAN and LAK are meta-GGAs, and HSE06 is a screened hybrid. A quadrupole coupling, as NMR sees it, is C_Q = eQV_zz/h, where V_zz is the largest principal value in size of the electric field gradient at the nucleus, with the atoms at rest and no spin. η is that tensor's asymmetry, from 0 to 1, and near 1 the sign of C_Q means little. Q is 2.85783 for ²H, −25.58 for ¹⁷O, 772 for ¹¹⁵In, 107 for ⁷¹Ga and 122 for ⁶⁷Zn, in mb (Pyykkö, Mol. Phys. 116, 1328, 2018), the last good to 8%. The cores are frozen, so their polarisation is left out. The atoms described are any H, any hydroxyl's O, the nearest metal to any H on metal and, where electrons are trapped, the nearby metal or pair of metals whose spheres gain most s electrons in r²SCAN. Beside an H, those must also match the metals that hold the electrons in our DFT code. If that leaves no O or no metal, the most changed one is added, which is that within 4 Å whose 1s level the defect moves most, up or down. In, Ga and Zn count as bonded to O within 2.65, 2.35 and 2.5 Å, and to H within 2.45, 2.2 and 2.25, and H to O within 1.3.", "film's_making": "The film is modelled by 8 cubic, periodic and stoichiometric cells of 168 atoms, with no surface and no hydrogen of their own. A learned potential cooled each from a melt, at 30 K/ps from 1,900 to 700 K, at no pressure. Most compositions were cooled more slowly, but those like this one then tend to crystallise. r²SCAN relaxed the cells to zero pressure, though a cube keeps a shear stress of about 1 GPa, and aged them: it put a vacancy (neutral, and +2) or a proton at each O, or a hydride beside each metal atom, relaxed, undid that and relaxed again, and kept any form that was over 0.04 eV lower with no O–O or metal–metal bond. A wider search can still find lower ones. A sputtered or ALD film isn't made so, and its structure may differ.", "known_errors": "Against PySCF's r²SCAN with all electrons in 11 small molecules, the gradients at In, Ga and Zn were on average 10 to 12% too small with the usual potentials, and 2 to 4% with semicore ones, which free the next s and p shells. With either they were about 4% too small at O, and 3% too large at H. In four cells of amorphous InGaZnO₄, semicore potentials raised In's by 10%, Ga's by 9% and Zn's by 4%. No value here is corrected for that. In five defects' cells with the usual potentials, a cutoff of 600 eV or four k-points moved an element's in r²SCAN by under 1% on average. No larger cell was tried, and no second code has repeated a film.", "lab_check": "Against seven measured couplings of Zn, Ga and O in crystalline oxides and hydroxides, r²SCAN's median miss was 20%, which misses our bar of 15%, LAK's 20% and HSE06's 18%. r²SCAN's were 20 to 26% too small at three Ga, 43% at the one Zn, and up to 17% too large at three O. With semicore potentials, which we tried afterwards, its median miss was 18%. We found none at In or H, or in a film.", "series": "Quadrupole couplings: added H atoms in amorphous In–Zn oxide (In:Zn = 2:1)", "cell": {"name": "cell 7, site 115", "atoms_with_no_defect": "In48 Zn24 O96", "side_Å": 13.01, "film's_density_g/cm³": 6.48}, "charge": "−1", "hydrogen_is": "H on metal", "atoms_within_4_Å_of_the_defect_or_described_below,_by_their_numbers_in_this_cell,_xyz_in_Å": "H 168: 0.00 0.00 0.00; Zn 58: 1.33 0.97 -0.24; In 45: -0.86 -0.37 1.81; Zn 63: 0.13 -2.44 -0.18; O 115: 0.14 2.58 -0.38; O 80: 1.15 -1.32 1.95; O 107: -1.53 -2.12 0.88; O 73: -2.32 1.10 1.02; O 89: 1.49 -1.98 -1.33; O 125: -0.46 0.38 -2.92; O 138: 0.07 1.29 2.75; In 36: -2.79 0.86 -1.04; O 105: 2.66 0.47 -1.63; O 112: 2.73 1.39 1.16; In 30: -0.79 2.85 1.44; In 21: 1.42 -0.64 -2.94; O 100: -2.85 -0.94 -1.92; In 10: 2.14 0.24 2.94; In 9: -2.86 -2.58 -0.65; O 147: -1.13 -3.46 -1.56", "about_this_form": ["This form came from a search for H on metal, which usually isn't the lowest at this charge: in r²SCAN a hydroxyl beside a metal–metal bond is often lower.", "The film doesn't go back once this defect is undone, so its changes include a lasting rearrangement."], "nuclei": [{"nucleus": "²H of atom 168", "is": "an H on metal", "neighbours_(and_how_many_O_each_metal_has)": "Zn at 1.67 Å (3 O), In at 2.04 Å (5 O); nearest O at 2.61 and 2.62 Å", "C_Q_MHz": {"r²SCAN": 0.051, "LAK": 0.052, "HSE06": 0.053}, "η": {"r²SCAN": 0.29, "LAK": 0.3, "HSE06": 0.3}}, {"nucleus": "¹⁷O of atom 80", "is": "the most changed O within 4 Å", "neighbours_(and_how_many_O_each_metal_has)": "In at 2.09 Å (6 O), In at 2.14 Å (5 O), In at 2.22 Å (5 O)", "from_the_defect_Å": 2.62, "in_the_perfect_film": "Zn at 2.04 Å (4 O), In at 2.14 Å (5 O), Zn at 2.16 Å (5 O), In at 2.24 Å (6 O)", "moved_from_there_Å": 1.09, "in_the_perfect_film_in_r²SCAN": {"C_Q_MHz": 1.82, "η": 0.77}, "C_Q_MHz": {"r²SCAN": 4.17, "LAK": 3.86, "HSE06": 4.45}, "η": {"r²SCAN": 0.24, "LAK": 0.23, "HSE06": 0.26}}, {"nucleus": "⁶⁷Zn of atom 58", "is": "the nearest metal to an H on metal", "neighbours": "O at 1.99, 2.00 and 2.02 Å; H at 1.67 Å; nearest metal Zn at 3.02 Å", "from_the_defect_Å": 1.67, "in_the_perfect_film": "O at 1.97, 1.98, 2.03 and 2.04 Å; nearest metal Zn at 3.03 Å", "moved_from_there_Å": 0.17, "in_the_perfect_film_in_r²SCAN": {"C_Q_MHz": 13.9, "η": 0.49}, "C_Q_MHz": {"r²SCAN": -15.6, "LAK": -15.9, "HSE06": -16.1}, "η": {"r²SCAN": 0.82, "LAK": 0.82, "HSE06": 0.79}}], "other_atoms_within_4_Å": {"columns": "the atom (and its neighbours), its distance from the defect in Å, C_Q in MHz in the perfect film in r²SCAN, the same here in r²SCAN, LAK and HSE06, and η here in r²SCAN", "rows": ["In 45 (5 O and 1 H, was 5 O) 2.04 148 145 145 153 0.70", "Zn 63 (4 O, was 5 O) 2.45 -30.9 -33.1 -33.5 -34.6 0.17", "O 115 (In2Zn) 2.61 3.73 3.06 2.80 3.25 0.92", "O 107 (In2Zn2) 2.76 -2.09 -2.07 -1.87 -2.27 0.71", "O 73 (In4) 2.76 1.87 2.09 1.96 2.22 0.62", "O 89 (In2Zn) 2.82 4.71 5.27 4.88 5.54 0.06", "O 125 (In3) 2.98 2.86 3.59 3.19 3.90 0.34", "O 138 (In3Zn) 3.04 1.02 1.64 1.56 1.73 0.12", "In 36 (4 O) 3.10 -249 235 231 249 0.85", "O 105 (In2Zn2) 3.15 2.41 2.50 2.35 2.61 0.19", "O 112 (In2Zn2) 3.27 1.74 1.46 1.40 1.52 0.92", "In 30 (6 O) 3.29 -327 -329 -329 -348 0.40", "In 21 (5 O) 3.33 158 -166 -164 -175 0.97", "O 100 (In3) 3.56 4.61 4.73 4.31 5.02 0.64", "In 10 (6 O) 3.64 191 -258 -258 -272 0.82", "In 9 (5 O) 3.90 205 189 188 200 0.66", "O 147 (In3Zn) 3.96 2.92 2.36 2.17 2.58 0.51"]}, "run_times": ["r²SCAN ground state, with core levels and field gradients, in VASP, 2 runs (168 to 169 atoms): 639 to 662 s each on 16 vCPUs (AMD EPYC).", "LAK ground state, with core levels and field gradients, in VASP (169 atoms): 664 s on 16 vCPUs (Intel Xeon).", "HSE06 ground state, with core levels and field gradients, in VASP (169 atoms): 2,703 s on 16 vCPUs (AMD EPYC)."]}